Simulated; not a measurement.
{"formula": "LaY3In4", "space_group": "Pmma", "property": "Bader charges", "method": {"name": "r²SCAN, with Bader's analysis of the density", "program": "our DFT code", "known_error": "In our tests on over 100 crystals, our DFT code's and VASP's mean charges of an element differed by 0.01 e in the median, and by about 0.3 e at most, in perchlorates, where our DFT code's match a calculation with all the electrons."}, "notes": ["A Bader charge is not an oxidation state: in a salt it's usually smaller, and in an alloy it also counts how the atoms share the space.", "Our own script averages the atoms' charges, and gives any maximum of the density on a bond between two like atoms of a non-metal or metalloid to those atoms.", "Electrons between the atoms, as in an electride, count as an atom's unless the density has a maximum there."], "caution": "The crystal's structure or ground state is in some doubt; see the notes after the results.", "values": {"mean_charges_e": {"La": 1.09, "Y": 1.4, "In": -1.32}, "mean_basin_volumes_Å3": {"La": 25.6, "Y": 18.9, "In": 34.4}}, "structure": {"cell": {"a": 10.853, "b": 7.249, "c": 5.586}, "sites": [["La", "2a", 0, 0, 0], ["Y", "2b", 0, 0.5, 0], ["Y", "2e", 0.25, 0, 0.4234], ["Y", "2f", 0.25, 0.5, 0.4096], ["In", "4h", 0, 0.264, 0.5], ["In", "4k", 0.25, 0.2635, 0.9025]], "relaxed_in": "r²SCAN", "starting_structure": "a calculated one from the Alexandria database"}, "ground_state": {"method": "r²SCAN", "program": "our DFT code", "energy_above_hull_meV_per_atom": 30, "magnetic_order": "ferromagnetic", "kind_of_order_is_decided_in_this_method": false}, "notes_on_the_results": {"notes": ["The remaining notes are on the crystal's structure and ground state.", "The magnetic order is undecided, since the lowest states are too close to rank with confidence. DFT often gives a metal weak moments that the real one lacks, so this one's may not be real."]}, "run_times": {"this_property": ["Our DFT code, r²SCAN single point with Bader charges (16 atoms, 210 k-points, spin-polarised): 95 s on 16 vCPUs (AMD EPYC)."]}}